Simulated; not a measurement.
{"formula": "TmPS", "space_group": "Pnma", "property": "lattice thermal conductivity", "of": {"temperature_K": 600}, "method": {"name": "the phonons' Boltzmann equation with three-phonon, four-phonon and isotope scattering, and wave-like tunnelling between branches, on forces from r²SCAN", "program": "Our DFT code, phono3py 4.13 and FourPhonon 1.3, with our own scripts for the force constants", "known_error": "In our test of r²SCAN near 300 K on 44 crystals that are bonded in three dimensions, it lay typically 13% above single crystals' measured values and 50% above polycrystals', and one in ten was off by a factor of 2."}, "notes": ["The crystal is taken as perfectly ordered, and any mixing of its elements on one kind of site, as in a solid solution, would usually lower the conductivity, and greatly if their masses differ widely.", "The conductivity is a mean over directions, for the perfect lattice as it is at 0 K, whether or not that survives to this temperature.", "The strongest bonds set the cubic forces' share, which says little of a loosely held atom.", "The carriers' medians are weighted by the heat that each mode carries, and that of the free path needn't be the product of the other two. These medians follow whichever modes still carry the heat, so more scattering can raise them.", "The carriers' speed along a direction is only its part that way, and the figures that name no direction are of the mean.", "Branches are counted from the lowest at each wavevector.", "The phonons' mesh has 243 wavevectors, and a listed mode's share of the heat is that of all its equivalent wavevectors together. The modes nearest Γ also stand for the longer waves that the mesh misses, so their shares, and those of the lowest frequencies, depend on the mesh.", "Tunnelling between branches is in the conductivity, and is left out of the shares of the heat and of the medians.", "The 4f levels of Tm, which scatter phonons and hold heat in a real crystal, are left out.", "An element's sites are numbered in the order in which the structure lists them.", "Wavevectors q are in the reciprocal axes of the conventional cell.", "Our tests of these vibrations against measurement had no crystal with a partly filled 4f shell in the core.", "The remaining notes are on the crystal's structure and ground state.", "Tm is calculated as trivalent, with its 4f electrons held in the core, so their moment and levels are left out. Its PAW file is pslibrary's, regenerated with an added f projector that was set by agreement with VASP.", "Tm's empty 4f level may really lie below the conduction band, and narrow the gap."], "caution": "Some of these results are doubtful; see the notes after them.", "values": {"conductivity_W_per_m_K": 3.1, "conductivity_by_axis_W_per_m_K": {"a": 3.8, "b": 4.0, "c": 1.5}, "isotopically_pure_conductivity_W_per_m_K": 3.1, "conductivity_in_100_nm_grains_W_per_m_K": 2.6, "conductivity_by_axis_within_one_100_nm_grain_W_per_m_K": {"a": 3.1, "b": 3.4, "c": 1.2}, "frequency_below_which_heat_is_carried_in_100_nm_grains_cm-1": {"50%": 78, "90%": 197}, "percent_of_heat_by_the_lowest_three_branches_in_100_nm_grains": 35, "lattice_thermal_diffusivity_mm2_per_s": 1.5, "isochoric_heat_capacity_MJ_per_m3_K": 2.12, "heat_carriers": {"median_free_path_nm": 13, "median_speed_km_per_s": 2.4, "median_lifetime_ps": 5.6, "percent_of_heat_capacity_that_carries_half_the_heat": 2.3}, "heat_carriers_along_the_best_direction": {"median_speed_km_per_s": 1.8, "median_lifetime_ps": 5.3, "percent_of_heat_capacity_that_carries_half_the_heat": 2.1}, "heat_carriers_along_the_worst_direction": {"median_speed_km_per_s": 1.8, "median_lifetime_ps": 9.4, "percent_of_heat_capacity_that_carries_half_the_heat": 0.29}, "frequency_below_which_heat_is_carried_cm-1": {"50%": 71, "90%": 167}, "percent_of_heat_by_frequency_cm-1": {"0 to 50": 33, "50 to 100": 35, "100 to 150": 19, "150 to 200": 4, "200 to 250": 1, "250 to 300": 3, "over 300": 3}, "percent_of_heat_by_branch": {"1": 17, "2": 15, "3": 10, "4": 4, "5": 7, "6": 4, "7 to 72": 42}, "modes_that_carry_the_most_heat": [{"branch": 5, "at": "q = (1/9, 1/9, 1/3)", "equivalent_wavevectors": 8, "frequency_cm-1": 56, "speed_km_per_s": 4.2, "lifetime_ps": 11, "percent_of_heat": 2.8}, {"branch": 3, "at": "q = (1/9, 1/9, 0)", "equivalent_wavevectors": 4, "frequency_cm-1": 48, "speed_km_per_s": 4.6, "lifetime_ps": 12, "percent_of_heat": 2.1}, {"branch": 2, "at": "q = (0, 1/9, 0)", "equivalent_wavevectors": 2, "frequency_cm-1": 19, "speed_km_per_s": 2.7, "lifetime_ps": 48, "percent_of_heat": 1.8}, {"branch": 1, "at": "q = (1/9, 1/9, 1/3)", "equivalent_wavevectors": 8, "frequency_cm-1": 35, "speed_km_per_s": 2.8, "lifetime_ps": 15, "percent_of_heat": 1.7}, {"branch": 2, "at": "q = (1/9, 0, 0)", "equivalent_wavevectors": 2, "frequency_cm-1": 20, "speed_km_per_s": 2.8, "lifetime_ps": 43, "percent_of_heat": 1.7}, {"branch": 1, "at": "q = (1/9, 0, 1/3)", "equivalent_wavevectors": 4, "frequency_cm-1": 27, "speed_km_per_s": 2.7, "lifetime_ps": 23, "percent_of_heat": 1.4}, {"branch": 1, "at": "q = (0, 1/9, 1/3)", "equivalent_wavevectors": 4, "frequency_cm-1": 26, "speed_km_per_s": 2.6, "lifetime_ps": 24, "percent_of_heat": 1.4}, {"branch": 1, "at": "q = (1/9, 0, 0)", "equivalent_wavevectors": 2, "frequency_cm-1": 20, "speed_km_per_s": 2.8, "lifetime_ps": 35, "percent_of_heat": 1.4}], "heat_capacity_weighted_anharmonic_linewidth_percent_of_frequency": 2.2, "cubic_forces_at_classical_thermal_displacements_percent_of_harmonic": 23, "four_phonon_percent_of_heat_carrying_phonons_scattering": 10, "tunnelling_percent_of_conductivity": 7}, "structure": {"cell": {"a": 5.278, "b": 5.251, "c": 16.497}, "sites": [["Tm", "4c", 0.0119, 0.25, 0.1462], ["Tm", "4c", 0.4856, 0.25, 0.8617], ["P", "8d", 0.2095, 0.5355, 0.9974], ["S", "4c", 0.0086, 0.25, 0.3154], ["S", "4c", 0.487, 0.25, 0.6889]], "relaxed_in": "r²SCAN", "starting_structure": "a calculated one from the Materials Project"}, "ground_state": {"method": "r²SCAN", "program": "our DFT code", "energy_above_hull_meV_per_atom": 0, "magnetic_order_without_4f_moments": "none"}, "notes_on_the_results": {"notes": ["The force constants were fitted to the forces in 58 randomly displaced supercells, without the long-range forces of Born charges, which couldn't be calculated.", "The conductivity would be 13% higher without four-phonon scattering, and 2% lower in the relaxation-time approximation.", "Our own correction for the longest sound waves, which phono3py's mesh samples poorly, gives 10% of the conductivity.", "The grains' walls are taken to scatter every phonon. The conductivity in grains includes 0.22 W/(m K) of tunnelling, which was calculated again with the walls' scattering added to the modes' widths. The values by axis within one grain include tunnelling.", "Tunnelling isn't calculated again for the mean values without four-phonon scattering and with one isotope of each element, but is held at 0.22 W/(m K).", "By the fitted force constants, the lowest optical mode at Γ is 44 cm⁻¹, moving the atoms mostly along b, with 85% of its kinetic energy on Tm (43% on Tm1 and 42% on Tm2) and 15% on S; and the lowest mode of the waves that double the cell, at q = (0, 0, 1/2), is 26 cm⁻¹, moving the atoms mostly along b, with 75% of its kinetic energy on Tm (38% on Tm2 and 38% on Tm1), 14% on S and 11% on P. Under 40 cm⁻¹ the fit can be off by tens of cm⁻¹, and can hide a weak instability. A mode can be low because its atoms are heavy, so these shares needn't show which atom is held most loosely.", "A separate calculation of its harmonic spectrum, by frozen waves, found no imaginary mode at its own wavevectors.", "The remaining notes are on the crystal's structure and ground state.", "In r²SCAN, a gap as narrow as this crystal's is often half the real one, or less."]}, "run_times": {"this_property": ["Drawing of randomly displaced supercells: 3 s on 4 vCPUs (AMD EPYC).", "Our DFT code, r²SCAN single point, 62 runs: from 10 s (72 atoms, 6 k-points) to 63 s (96 atoms, 6 k-points) on 16 vCPUs, summing to 24 min.", "phono3py and FourPhonon, phonon Boltzmann transport with three-phonon scattering and randomly sampled four-phonon processes, after a fit of force constants to given forces (24 atoms, 243 three-phonon q-points): 6.3 min on 16 vCPUs (AMD EPYC).", "Together these used 8.1 vCPU-hours."]}}